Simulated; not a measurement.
{"formula": "Cd2ZnO3", "space_group": "Imm2", "property": "point defect", "of": {"defect": "Cd on Zn's site"}, "method": {"name": "DD-RSH-CAM supercell at one k-point, with the atoms held where r²SCAN left them after a search in PBEsol, and corrected for its size", "program": "VASP 6.6.1, with our DFT code for the band gap and the permittivities, and pydefect 0.10.1 for the correction"}, "notes": ["Charges from +2 to −2 were calculated, in a supercell of 54 atoms whose images lie 10.3 Å apart. There, at one mean-value k-point, away from Γ, VASP relaxed 17 defect structures with PBEsol, and then, with r²SCAN, the best at each charge that the defect held. A relaxation stops, often at its first step in the second functional, once it is predicted to gain under 4 meV more in the first or 8 meV in the second, and that gain is counted. One that runs out of steps may have up to 50 meV left. The size correction (after Kumagai and Oba) uses a static permittivity of 11.1 to 11.8 by axis, from our DFT code's perturbation theory with r²SCAN. That functional gives this crystal a direct gap of only 0.23 eV, so the permittivity is a rough one, from a coarse k-mesh that avoids the points of high symmetry.", "An electron that might trap itself beside it wasn't sought. This Cd has no valence electron left to give once the defect's charge is 0, so at +2 the further holes are on the host's atoms. Only the nearest neighbours are listed, so longer bonds may be left out.", "In our tests on nine oxides of Zn, Cd or main-group metals, DD-RSH-CAM's gap was always wider than the measured one, by 0.7 eV on average. So this gap may be too wide, and levels may lie nearer one edge or both than is given.", "The remaining notes are on the crystal's structure and ground state.", "The gap of an oxide of Zn, Cd, In or tetravalent Sn in r²SCAN is often half the real one."], "caution": "Some of these results are doubtful; see the notes after them.", "structure": {"cell": {"a": 3.42, "b": 10.414, "c": 4.924}, "sites": [["Cd", "4d", 0, 0.3369, 0], ["Zn", "2a", 0, 0, 0.0044], ["O", "2b", 0, 0.5, 0.7157], ["O", "4d", 0, 0.1548, 0.7773]], "relaxed_in": "r²SCAN", "starting_structure": "a calculated one from the Alexandria database"}, "values": {"host_band_gap_eV": 1.78, "stable_charges": [2, 0], "further_charges_may_be_stable": true, "transition_levels": [{"charges": "+2/0", "above_valence_band_eV": 0.05, "below_conduction_band_eV": 1.73}]}, "ground_state": {"method": "r²SCAN", "program": "our DFT code", "energy_above_hull_meV_per_atom": 77, "magnetic_order": "none"}, "notes_on_the_results": {"notes": ["Those differ slightly, which adds to the error of any difference between the runs, and can by itself fail a check.", "VASP then ran DD-RSH-CAM on two of the defect's structures and on the perfect cell, with the atoms held. Those are the states that were stable in r²SCAN or might become so, and the hybrid hasn't tested any other charge. The valence-band top is the perfect cell's highest level, moved by r²SCAN's step from its k-point to the true top, and the gap of 1.8 eV is DD-RSH-CAM's by our DFT code. DD-RSH-CAM's share of exact exchange falls from 100% at short range to 13% at long range, which is the inverse of the crystal's electronic permittivity, and is half way between at 0.4 Å.", "As the Fermi level rises through the gap, the defect's charge goes from +2 to 0. (+2/0) lies 0.05 eV above the valence-band top and 1.73 eV below the conduction-band bottom. It takes more than one electron at once, and there the charge +1 lies at most 0.05 eV higher (which is what a free hole adds to the charge of 0), so the size of any negative U isn't known. No negative state was found to be stable in the gap.", "Counting from the valence-band top, the study from r²SCAN's energies, in HSE06's gap of 1.3 eV, has no level in the gap.", "At a charge of 0, it has 4 O at 2.15 to 2.18 Å, where Zn had 4 O at 1.96 to 2.00 Å. At a charge of +2, it has 4 O at 2.09 to 2.29 Å, where Zn had 4 O at 1.96 to 2.00 Å, and lies 0.7 Å off the site, and 2 O atoms have moved 0.9 Å off their sites, and two O have formed a bond of 1.53 Å.", "At a charge of +2, DD-RSH-CAM leaves a force of 1.4 eV/Å, net of any in the perfect cell, on an atom, so that state might gain up to some tenths of an eV by relaxing.", "That near the valence-band top, and at so high a charge, (+2/0) may not lie in the gap at all, given the error of the correction for the cell's size."], "on_the_method": {"known_error": "This sort of defect wasn't checked systematically, but donors' levels deeper than 0.1 eV were 0.4 eV from measured ones on average, and anion vacancies' 0.2 eV."}}, "run_times": {"this_property": ["Our DFT code, r²SCAN DFPT permittivity and Born charges with their ground state (6 atoms, 480 k-points, 2,592-point k-mesh for the density and further k-points of its own for the field's response): 49 s on 16 vCPUs (AMD EPYC).", "Our DFT code, RPA@r²SCAN dielectric matrix at one q-point with its ground state (6 atoms, 9 k-points, 787 empty bands, 150 eV screening cutoff): 17 s on 4 vCPUs (AMD EPYC).", "Our DFT code, DD-RSH-CAM single point (6 atoms, 243 k-points): 66 s on 16 vCPUs (AMD EPYC).", "Our DFT code, r²SCAN single point (6 atoms, 120 k-points): 5 s on 4 vCPUs (Intel Xeon 6975P-C).", "Our DFT code, HSE06 single point (6 atoms, 243 k-points): 35 s on 16 vCPUs (AMD EPYC).", "Our DFT code, r²SCAN single point with band energies (6 atoms, 243 k-points, bands at 4 k-points): 11 s on 4 vCPUs (Intel Xeon 6975P-C).", "Our DFT code, r²SCAN DFPT permittivity and Born charges with their ground state (6 atoms, 135 k-points): 6.2 min on 4 vCPUs (AMD EPYC 7R32).", "Our DFT code, r²SCAN DFPT Γ-point phonons with their ground state (6 atoms, 135 k-points): 12 min on 4 vCPUs (Intel Xeon 6975P-C).", "pydefect, finite-size charge corrections, 16 runs: 2 to 3 s each on 4 vCPUs (AMD EPYC), summing to 41 s.", "Its runs, timed or not, include those on the perfect crystal, and the semilocal search for the defect's structures."]}}